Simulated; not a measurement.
{"film": "amorphous In–Zn oxide (In:Zn = 5:1)", "defect": "one added H", "series": "Added H atoms in amorphous In–Zn oxide (In:Zn = 5:1), from site to site", "method": "Plane-wave PAW DFT in our DFT code, at the one k-point (¼, ¼, ¼) and at the film's own fixed lattice. r²SCAN found the structures, with the middle of a smooth cutoff at 330 eV in the searches and then at 540 eV. HSE06, DD-PBE0 and HISS are single points at those structures, at 510 eV. DD-PBE0 has 1/ε∞ = 0.244 of exact exchange, by the film's calculated ε∞, and HISS is a double range-separated hybrid. An even number of electrons was relaxed without spin, and then tested for a lower magnetic state in r²SCAN, but in the hybrids only at saddles with a narrow gap. \"HSE06, relaxed\" is no single point, but has each structure converged again in HSE06. At each charge DFT relaxed starting structures about the site, and for a full shell that stayed there a learned potential proposed more. The lowest form at the site was taken, which needn't be the lowest in the cell. Where hops were searched, it then settled, step by step, into any lower minimum that it reaches with its electrons kept, either over less than 0.2 eV or, if that minimum is no hop away, by a way no higher than its lowest hop. Values are for the settled form unless they say otherwise. H was searched throughout one sphere, of radius 3.5 Å about an O, so its forms lie at different places. At +1 it's a hydroxyl. At −1 it was searched as H⁻ on metal, and separately as a hydroxyl beside two electrons that metals trap within 4.2 Å of the H, and a level takes the lower of those in each method unless it says otherwise. That second search mostly began by drawing two metals together as the O between them made way. It had no learned potential, hops or settling, so how fast its form arises is unknown, and charge 0 wasn't started from it. A formation energy has the Fermi level at the conduction edge, counts O from ½O₂ and H from ½H₂ at rest, and has Kumagai and Oba's correction for a charge's images. A level (q/q′) is the Fermi level at which those charges tie. Levels are counted from the same method's conduction edge in the perfect cell, with its atoms at rest, so a negative one is in the gap and a positive one in the band. That edge is at Γ, from a 2×2×2 mesh. Electrons that spread over more than a quarter of the atoms are the band's, and give no value. Atoms' shares and charges, lengths and harmonic wavenumbers are r²SCAN's. A free energy adds the ideal gas and three modes for each atom that comes or goes, and no other change in the film's vibrations or edges. To see whether the glass itself had relaxed, each full shell's form was undone, with any missing O put back in the best of up to 25 holes. A form one hop away wasn't, and may include such a gain. It's the end of one of the lowest few hops, and others may end lower. In, Ga and Zn count as bonded to O within 2.65, 2.35 and 2.5 Å, and to H within 2.45, 2.2 and 2.25. A bond to O is broken or made if it passes that by 0.15 Å on both sides. Coordinates are in Å from the O, the vacant site, the H or the middle of two H.", "film's_making": "The film is modelled by 7 cubic, periodic and stoichiometric cells of 174 atoms, with no surface and no hydrogen of their own. A learned potential cooled each from a melt, at 30 K/ps from 1,900 to 700 K, at no pressure. Most compositions were cooled more slowly, but those like this one then tend to crystallise. 1 more of this film's cells was dropped for beginning to crystallise. r²SCAN relaxed the cells to zero pressure, though a cube keeps a shear stress of about 1 GPa, and aged them: it put a vacancy (neutral, and +2) or a proton at each O, or a hydride beside each metal atom, relaxed, undid that and relaxed again, and kept any form that was over 0.04 eV lower with no O–O or metal–metal bond. A wider search can still find lower ones. A sputtered or ALD film isn't made so, and its structure may differ.", "known_errors": "At 34 sites r²SCAN's search was repeated with twice the effort and another seed. Of their 60 forms, 49 kept their energy within 0.05 eV. Seven came out lower, by up to 0.4 eV (about 30% of r²SCAN's gap), and four higher, by up to 0.75. Forms in five compositions were relaxed again in cells eight times as large, in r²SCAN at the lower cutoff and with no new search. Some bare vacancies then gave their electrons to the band, and fell by 0.4 to 1.5 eV (30% of r²SCAN's gap or more), so the small cell can hold forms that a film wouldn't. They were all three neutral ones whose filled level lay within 0.3 eV of the conduction edge, three of 13 from there to 0.7, and seven of nine at +1 within 0.6, but none of 13 deeper forms. With electrons kept at the defect, 39 levels moved by 0.05 eV (root mean square; 4% of that gap), and 81 formation energies by 0.06, but 20 others, in which more than five atoms move over 0.5 Å, by 0.18 (15%). At the same structures, 16 r²SCAN levels differed in VASP by 0.04 eV, and 40 formation energies by 0.07 (root mean squares; 3 and 5% of the gap). From each method's conduction edge, 29 levels lay on average 0.57 eV higher in r²SCAN than in the RPA with G₀W₀'s edge, and 0.40 higher in HSE06 (19 and 14% of G₀W₀'s gap). DD-PBE0's and HISS's differed from the RPA's by 2 and 5% of it (root mean squares), though their gaps are 17% wider. Those tests were made before the hydroxyl was searched at −1. With about twice the starts its energy stayed within 0.05 eV at 17 of 24 sites, fell at six, by up to 0.3 eV (about 25% of r²SCAN's gap), and rose at one, by 0.4. A site then also starts from the whole cell's other minima, which lowered about one in eight, by a median of 0.3 eV and up to 1.2. Others may be missed by as much. In cells eight times as large, 20 forms with two electrons trapped beside one H were relaxed again too. Five of the nine whose filled level lay over r²SCAN's conduction edge or within 0.3 eV of it gave them to the band, but none of 11 deeper ones. With their electrons kept, their levels moved by 0.05 eV (root mean square; 3% of r²SCAN's gap). With the hydroxyl, 13 r²SCAN levels differed in VASP by 0.02 eV (2% of the gap), and 11 lay on average 0.57 eV over the RPA's, HSE06's 0.36 over, DD-PBE0's 0.04 under and HISS's 0.06 over (19, 12, 1 and 2% of G₀W₀'s gap). The correction for images puts its whole charge at the H, which by a model of two point charges lowers its level by about 0.02 eV.", "lab_check": "We found no measured thermodynamic level or formation energy of this defect in an amorphous film, so those and their trends with composition are unchecked. r²SCAN and HSE06 make H a shallow donor in crystalline ZnO, In₂O₃ and β-Ga₂O₃, as H or muonium is observed to be, while DD-PBE0 and HISS put its (+1/−1) level 0.3 eV under β-Ga₂O₃'s conduction edge. In dense amorphous InGaZnO₄ each method makes the lowest H⁺ stabler than the lowest H⁻ up to the conduction edge, in all eight cells, and in HSE06 no neutral atom was stable at any of 58 sites, as measured carriers and muons imply. A hydroxyl beside two trapped electrons, which was searched after that check, is stabler than the cell's lowest H⁺ at the edge in one of them in DD-PBE0 and HISS, and in none in r²SCAN or HSE06. With no bar set, H⁻'s filled level there (at the 50 or so sites where it stood out from the valence band) was on average 27% shallower in HSE06 than a measured state that grows with H but may be OH's, and 3 to 6% deeper in HISS and DD-PBE0. Five of hydrogen's harmonic wavenumbers in crystalline ZnO and In₂O₃ were 5.3% from measured ones in r²SCAN (root mean square, with the stretches' anharmonicity taken out), which just misses our bar of 5%. HSE06's gap of amorphous InGaZnO₄ is 21% under measured ones, and DD-PBE0's and HISS's are 8 to 9% over.", "cell": {"atoms": "In60 Zn12 O102", "side_Å": 13.24, "film's_density_g/cm³": 6.63}, "site": "cell 6, site 133, an O that was chosen at random, apart from its cell's others", "cell's_gap_eV": {"r²SCAN": 1.03, "HSE06": 2.03, "DD-PBE0": 2.66, "HISS": 2.93, "HSE06, relaxed": 2.12}, "calculated_static_permittivity_in_the_correction": 15.4, "charges": [{"charge": "+1", "starting_structures": "55, of which 11 went to another place or bonding", "hydrogen_is": "a hydroxyl", "hydrogen": [{"nearest_O_Å": 0.984, "next_O_Å": 1.91, "between_those_O_Å": 2.78, "nearest_O's_metals": "In at 2.23 Å (6 O), In at 2.26 Å (5 O), In at 2.28 Å (5 O)", "Bader_charge_e": 0.59}], "from_the_chosen_site_Å": 2.95, "film's_change": {"furthest_move": "O by 0.35 Å"}, "atoms_within_3.5_Å_xyz": "H 0.00 0.00 0.00; O 0.45 0.78 0.39; O 0.20 -1.79 -0.64; In 1.94 0.72 -1.30; In 0.38 0.11 2.52; O -2.12 1.31 -0.68; O 0.24 0.60 -2.53; O -0.98 -1.41 2.10; Zn -2.61 0.05 0.96; In -0.60 2.71 -0.20; In -1.72 -0.30 -2.20; O -2.55 -1.37 -0.45; In -1.25 -2.78 0.62; In 2.04 -2.41 0.38; O 2.93 -1.06 -0.99; O -1.96 1.01 2.57; O 2.24 -1.18 2.31", "H's_wavenumbers_cm⁻¹": [3389, 1082, 805], "formation_energy_eV": {"r²SCAN": -1.17, "HSE06": -1.04, "DD-PBE0": -0.77, "HISS": -0.72, "HSE06, relaxed": -0.99}, "of_which_the_images'_correction_in_r²SCAN_eV": 0.1, "a_lower_form_one_hop_away": {"hop": "the proton moves to another O", "barrier_in_r²SCAN_eV": 0.92, "formation_energy_eV": {"r²SCAN": -1.49, "HSE06": -1.44, "DD-PBE0": -1.16, "HISS": -1.2, "HSE06, relaxed": -1.41}}, "to_add_for_a_free_energy_eV": {"for its H, against 0.05 bar of H₂": {"100 °C": 0.44, "250 °C": 0.57}}}, {"charge": "0", "searched_without": "any start from the hydroxyl beside trapped electrons, which with one electron may be a form too, and the lowest", "starting_structures": "2, of which 1 gave electrons to the conduction band", "hydrogen_is": "H on metal", "hydrogen": [{"nearest_O_Å": 2.203, "its_metals": "In at 2.03 Å (5 O), In at 2.12 Å (5 O)", "Bader_charge_e": -0.17}], "from_the_chosen_site_Å": 2.67, "film's_change": {"furthest_move": "In by 0.09 Å"}, "formation_energy_eV": {"r²SCAN": 1.94, "HSE06": 2.22, "DD-PBE0": 2.22, "HISS": 2.34}}, {"charge": "−1", "searched_as": "H⁻ on metal", "starting_structures": "45, of which 6 went to another place or bonding and 13 gave electrons to the conduction band", "hydrogen_is": "H on metal", "hydrogen": [{"nearest_O_Å": 2.618, "its_metals": "In at 1.85 Å (5 O), In at 1.88 Å (5 O)", "Bader_charge_e": -0.46}], "from_the_chosen_site_Å": 2.82, "film's_change": {"furthest_move": "O by 0.30 Å"}, "atoms_within_3.5_Å_xyz": "H 0.00 0.00 0.00; In 0.80 -1.47 0.80; In -0.39 0.55 -1.76; O -1.24 -2.21 0.66; O 0.93 -0.05 2.50; O 0.32 2.37 -1.31; O -2.39 1.00 -0.85; O 2.75 -0.63 0.42; O -0.62 -1.45 -2.44; O 1.62 0.16 -2.53; O -2.46 0.33 1.82; In -2.97 -0.84 0.06; O 1.20 -2.76 -0.93; In -0.73 1.03 3.02; Zn 2.72 0.80 1.81", "H's_wavenumbers_cm⁻¹": [1683, 847, 653], "highest_filled_Kohn–Sham_level_with_over_8%_on_H,_where_near_or_over_the_valence_edge_eV": {"r²SCAN": -0.76, "HSE06": -1.6, "DD-PBE0": -2.22, "HISS": -2.39, "HSE06, relaxed": -1.68}, "formation_energy_eV": {"r²SCAN": 1.13, "HSE06": 0.98, "DD-PBE0": 0.7, "HISS": 0.49, "HSE06, relaxed": 0.94}, "of_which_the_images'_correction_in_r²SCAN_eV": 0.1, "to_add_for_a_free_energy_eV": {"for its H, against 0.05 bar of H₂": {"100 °C": 0.31, "250 °C": 0.43}}}, {"charge": "−1", "searched_as": "a hydroxyl beside two trapped electrons", "starting_structures": "95, of which 68 gave electrons to the conduction band, 10 went to another place or bonding and 6 trapped their charge elsewhere in the film, but the structure given came from a search of the whole cell, whose runs are in that one's record", "hydrogen_is": "a hydroxyl", "hydrogen": [{"nearest_O_Å": 1.016, "next_O_Å": 1.62, "between_those_O_Å": 2.63, "nearest_O's_metals": "Zn at 2.09 Å (4 O), In at 2.19 Å (5 O), In at 2.28 Å (5 O)", "Bader_charge_e": 0.63}], "trapped_electrons": {"of_the_highest_filled_level": "In with 5 O has 16% (and gains 0.48 e), Zn with 3 O has 13% (and gains 0.32 e)", "closest_of_those_metals": "In–Zn at 2.88 Å, against 3.35 in the perfect film"}, "from_the_chosen_site_Å": 3.02, "film's_change": {"furthest_move": "O by 1.53 Å", "move_over_0.5_Å": "2 O and 1 In", "bonds_broken": "1 In–O and 1 Zn–O", "bonds_made": "2 In–O"}, "atoms_within_3.5_Å_xyz": "H 0.00 0.00 0.00; O 0.15 -0.65 0.76; O -0.12 0.81 -1.40; Zn 2.18 -0.46 1.23; In -0.91 -0.79 -2.40; O 2.69 0.66 -0.35; In -1.08 -0.68 2.58; In 0.37 -2.89 0.40; O 2.30 -2.07 0.04; O -2.73 -0.54 -1.38; In 1.73 1.79 -1.87; O 0.23 3.12 -0.07; O -1.47 1.44 2.43; In -1.23 2.57 -1.58; O 1.13 -1.28 -2.87; Zn -0.55 2.97 1.63; O -3.02 -0.93 1.46", "H's_wavenumbers_cm⁻¹": [2731, 1097, 1030], "trapped_electrons'_Kohn–Sham_level_eV": {"r²SCAN": 0.35, "HSE06": 0.06, "DD-PBE0": -0.49, "HISS": -0.17, "HSE06, relaxed": -0.33}, "formation_energy_eV": {"r²SCAN": 1.02, "HSE06": 1.0, "DD-PBE0": 0.74, "HISS": 0.95, "HSE06, relaxed": 0.91}, "of_which_the_images'_correction_in_r²SCAN_eV": 0.07, "to_add_for_a_free_energy_eV": {"for its H, against 0.05 bar of H₂": {"100 °C": 0.42}}}], "level_(+1/−1)_from_the_conduction_edge_eV": {"r²SCAN": 1.1, "HSE06": 1.01, "DD-PBE0": 0.73, "HISS": 0.61, "HSE06, relaxed": 0.95}, "that_level_with_each_form_at_−1_eV": {"searched as H⁻ on metal": {"r²SCAN": 1.15, "HSE06": 1.01, "DD-PBE0": 0.73, "HISS": 0.61, "HSE06, relaxed": 0.97}, "searched as a hydroxyl beside two trapped electrons": {"r²SCAN": 1.1, "HSE06": 1.02, "DD-PBE0": 0.75, "HISS": 0.83, "HSE06, relaxed": 0.95}}, "that_level_with_the_lower_forms_one_hop_away_eV": {"r²SCAN": 1.25, "HSE06": 1.21, "DD-PBE0": 0.93, "HISS": 0.85, "HSE06, relaxed": 1.16}, "stable_charge_at_the_conduction_edge,_before_any_hop": {"r²SCAN": "+1", "HSE06": "+1", "DD-PBE0": "+1", "HISS": "+1", "HSE06, relaxed": "+1"}, "those_methods_agree_on_it": true, "notes": ["At charge 0, in relaxed HSE06, the electrons lie in the conduction band, so there is no value.", "At charge 0, the program warns of gap_may_close in relaxed HSE06.", "At charge 0, relaxing in HSE06 led to another structure, with a move of 1.9 Å, so that has no value.", "In the second form at −1, in r²SCAN, HSE06 and HISS, the highest filled level lies over the conduction edge or within 0.3 eV of it, so in a larger cell the band may take its electrons.", "In the second form at −1, the film doesn't go back once the defect is undone, but in r²SCAN stays 0.12 eV over where it began."], "note_on_the_runs": "A run of rough relaxations has up to four, with the time of all and the steps of the longest.", "run_times": ["rough r²SCAN relaxations of a search, in our DFT code, 29 runs (174 to 175 atoms): 35 to 375 s each on 8 vCPUs (AMD EPYC, Intel Xeon).", "relaxations with a learned potential, and not DFT, 2 runs (175 atoms): 3 to 4 s each on one shared H100.", "r²SCAN relaxation and single point, in our DFT code, 6 runs (174 to 175 atoms): 175 to 627 s each on 8 vCPUs (AMD EPYC, Intel Xeon).", "single points in HSE06, DD-PBE0, HISS, with the search for lower states, in our DFT code (175 atoms): 1,286 s on 16 vCPUs (Intel Xeon).", "HSE06 relaxation and single point, in our DFT code, 5 runs (174 to 175 atoms): 23 to 67 s each on one H100.", "r²SCAN force constants by finite differences, in our DFT code, 3 runs (175 atoms): 248 to 512 s each on 8 vCPUs (AMD EPYC).", "rough r²SCAN relaxations of a search, in our DFT code, 29 runs (174 to 175 atoms): 198 to 3,044 s each on 4 vCPUs (AMD EPYC, Intel Xeon).", "single points in HSE06, DD-PBE0, HISS, with the search for lower states, in our DFT code, 4 runs (174 to 175 atoms): 43 to 112 s each on one H100.", "the molecule H₂ in each method, in our DFT code (2 atoms): 63 s on one H200.", "single points in r²SCAN, HSE06, DD-PBE0, HISS, with the search for lower states, in our DFT code (174 atoms): 137 s on one H100.", "single points in HSE06, with the search for lower states, in our DFT code (174 atoms): 40 s on one H100."]}